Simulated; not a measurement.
{"film": "amorphous In–Ga oxide (In:Ga = 3:1)", "defect": "one N in place of an O", "series": "N atoms in place of O in amorphous In–Ga oxide (In:Ga = 3:1), from site to site", "method": "Plane-wave PAW DFT in our DFT code, at the one k-point (¼, ¼, ¼) and at the film's own fixed lattice. r²SCAN found the structures, with the middle of a smooth cutoff at 330 eV in the searches and then at 540 eV. HSE06, DD-PBE0 and HISS are single points at those structures, at 510 eV. DD-PBE0 has 1/ε∞ = 0.255 of exact exchange, by the film's calculated ε∞, and HISS is a double range-separated hybrid. An even number of electrons was relaxed without spin, and then tested for a lower magnetic state in r²SCAN, but not in the hybrids. \"HSE06, relaxed\" is no single point, but has each structure converged again in HSE06. At each charge DFT relaxed starting structures about the site. Where a first round of those gave a form of the wanted sort, with an even number of electrons, a learned potential proposed more. The lowest form of that sort was taken, which needn't be the lowest in the cell. Where hops were searched, it then settled, step by step, into any lower minimum that it reaches with its charge kept, either over less than 0.2 eV or, if that minimum is no hop away, by a way no higher than its lowest hop. The film wasn't annealed about it. At −1 it's the ion N³⁻ at the chosen O's site, or within 2.5 Å of it. At 0 that N has one hole, and at +1 it's bonded to a neighbouring O, wherever the two then lie. A lone N with two holes, or one that is bonded to several O, wasn't searched. A single hole counts as trapped if two atoms have at least 0.45 of its spin in r²SCAN, by Hirshfeld's moments. r²SCAN tends to spread a hole, and to distort the film too little about it. It may find none where a hybrid would, and the hybrids' single points may bind one too weakly. That, or a missed form, would make the correlation energy U too low. A formation energy has the Fermi level at the same method's conduction edge, counts N from ½N₂ and O from ½O₂ at rest, and has Kumagai and Oba's correction for a charge's images. A level (q/q′) is the Fermi level at which those charges' lowest forms tie. Unless they say otherwise, levels are counted from the same method's conduction edge in the perfect cell, with its atoms at rest, so a positive one is in the band. The valence edge is that cell's highest filled level, and a level under it means that the holes would rather be in the band. Two charges' forms may lie at different places, and what is calculated from both then includes the energy of that move. The edges are from a 2×2×2 mesh through Γ. Electrons that spread over more than a quarter of the atoms are the band's, and give no value. Atoms' charges and spins, lengths and harmonic wavenumbers are r²SCAN's, the last with all but the defect's own atoms held. A free energy adds the ideal gases, those atoms' modes and an O₂'s spin states, less the chosen O's three modes for each O of the film that those atoms include or replace, and no other change in the film's vibrations or edges. To see whether the glass itself had relaxed, each of r²SCAN's forms was undone and relaxed, which can miss a gain. A form one hop away wasn't, and may include one. It's the end of a hop that was recorded, and others may end lower. In, Ga and Zn count as bonded to O, F or N within 2.65, 2.35 and 2.5 Å, and to Cl within 0.35 more. Two anions are bonded within 2.1 Å, or 2.3 with Cl. A metal's count of O leaves out an added O₂. Its bond to O is broken or made if it passes that length by 0.15 Å on both sides. Coordinates are in Å from the middle of the defect's anions, or from the O that has most of a lone hole, as are a form's distances to the chosen site and to other forms. The film's change leaves out any atom that is added or taken out, with its bonds.", "film's_making": "The film is modelled by 8 cubic, periodic and stoichiometric cells of 180 atoms, with no surface and no hydrogen of their own. A learned potential cooled each from a melt, at 10 K/ps from 1,900 to 700 K, at no pressure. r²SCAN relaxed the cells to zero pressure, though a cube keeps a shear stress of about 1 GPa, and aged them: it put a vacancy (neutral, and +2) or a proton at each O, or a hydride beside each metal atom, relaxed, undid that and relaxed again, and kept any form that was over 0.04 eV lower with no O–O or metal–metal bond. A wider search can still find lower ones. A sputtered or ALD film isn't made so, and its structure may differ.", "known_errors": "At 30 sites of ten such defects in three compositions, r²SCAN's search was repeated with up to twice the starts and other random shakes. Of their 55 forms, 51 kept their energy within 0.05 eV. The other four differed by 0.3 to 0.5 eV (20 to 35% of r²SCAN's mean gap), two each way, so a search can miss a lower form. In cells four times as large, relaxed again in r²SCAN at the lower cutoff and with no new search, 55 formation energies moved by 0.13 eV, and 39 levels by 0.12 (root mean squares; both about 9% of that gap). Those of charged added O, of two holes and of two trapped electrons moved by up to 0.5. At the same structures, 16 r²SCAN levels differed in VASP by 0.04 eV, and 47 formation energies by 0.08 (root mean squares; 3 and 6% of that gap). From each method's conduction edge, 27 two-electron levels of added O, and of N, F or Cl in an O's place, lay on average 0.60 eV higher in r²SCAN than in the RPA with G₀W₀'s edge, and 0.42 higher in HSE06 (20 and 14% of G₀W₀'s gap). DD-PBE0's and HISS's differed from the RPA's by 2 and 4% of it (root mean squares).", "lab_check": "No energy or level of this defect in an amorphous film was compared with a measurement, so those and their trends with composition are unchecked. In crystals, the enthalpies of making Zn₃N₂, GaN and InN from their metals' oxides and N₂, with O₂ given off, were compared with measured ones, at 298 K and with r²SCAN's harmonic modes. HSE06's were 8% too low (0.39 eV for each N; a root mean square), which misses our bar of 0.2 eV, DD-PBE0's 8%, r²SCAN's 6% and HISS's 3%. HSE06's changes between metals were off by 22% of the measured changes, within our bar of 50%. In crystalline ZnO, the (0/−1) level's depth under the conduction edge was compared with a measured optical threshold. HSE06's was 45% too shallow (0.95 eV), which misses our bar of 0.3 eV, r²SCAN's 72%, DD-PBE0's 30% and HISS's 27%, though a threshold can overstate a level's depth. There HSE06 puts most of the neutral form's hole on N, as is observed. The level's change between oxides is unchecked. HSE06's gap of amorphous InGaZnO₄ is 21% under measured ones, and DD-PBE0's and HISS's are 8 to 9% over.", "cell": {"atoms": "In54 Ga18 O108", "side_Å": 13.27, "film's_density_g/cm³": 6.51}, "site": "cell 1, site 102 (In2Ga2), an O that was chosen at random, apart from its cell's others", "that_O_in_the_perfect_film": {"its_metals_(and_how_many_O_each_has)": "Ga at 1.89 Å (4 O), Ga at 1.98 Å (5 O), In at 2.15 Å (6 O), In at 2.45 Å (6 O)", "Bader_charge_e": -1.32, "electron's_potential_energy_over_the_mean_at_O_eV": -0.24, "atoms_within_3.5_Å_of_it_xyz": "O 0.00 0.00 0.00; Ga 0.84 -0.52 1.62; Ga -0.37 -1.21 -1.52; In -2.02 0.69 0.26; In 0.52 1.85 -1.53; O -0.07 0.21 -2.73; O -2.30 -0.83 -1.26; O 1.59 2.27 0.31; O 2.65 -0.49 1.17; O -1.32 2.56 -0.74; O -0.58 -2.86 -0.58; O -0.06 -1.96 2.24; O 2.02 -2.00 -1.42; O 0.95 0.64 3.05; O -1.97 1.84 1.97; O -2.86 -0.96 1.55; Ga 3.11 1.26 0.62"}, "cell's_gap_eV": {"r²SCAN": 1.26, "HSE06": 2.26, "DD-PBE0": 3.0, "HISS": 3.22, "HSE06, relaxed": 2.33}, "calculated_static_permittivity_in_the_correction": 15.0, "charges": [{"charge": "+1", "starting_structures": "42", "it_is": "N bonded to an O", "bonds": ["O–N at 1.507 Å"], "its_anions": [{"atom": "O", "its_metals_(and_how_many_O_each_has)": "Ga at 2.01 Å (5 O), In at 2.15 Å (5 O)", "Bader_charge_e": -0.9}, {"atom": "N", "its_metals_(and_how_many_O_each_has)": "Ga at 1.92 Å (3 O), Ga at 2.05 Å (4 O), In at 2.22 Å (5 O)", "Bader_charge_e": -0.92}], "from_the_chosen_site_Å": 0.89, "film's_change": {"furthest_move": "O by 1.24 Å", "move_over_0.5_Å": "3 O and 1 In", "bonds_broken": "3 In–O and 1 Ga–O", "bonds_made": "1 In–O and 1 Ga–O"}, "atoms_within_3.5_Å_xyz": "O 0.46 0.59 -0.11; N -0.46 -0.59 0.11; Ga 0.28 -1.27 1.75; In -0.35 1.44 -1.90; Ga 2.39 0.51 0.45; Ga -0.87 -1.79 -1.50; In -2.59 0.06 0.26; O 2.11 -1.20 1.29; O -0.74 -0.41 -2.82; O -2.09 1.97 -0.84; O 0.31 0.00 3.09; O 1.45 -2.67 -1.41; O -2.86 -1.46 -1.25; O 2.61 2.27 -0.34; O -2.63 1.22 1.96", "its_own_atoms'_wavenumbers_cm⁻¹": [811, 685, 534, 489, 358, 229], "highest_filled_Kohn–Sham_level,_where_it's_over_the_valence_edge_and_lies_at_the_defect,_from_the_conduction_edge_eV": {"r²SCAN": -1.02, "HSE06": -1.94, "DD-PBE0": -2.67, "HISS": -2.85, "HSE06, relaxed": -1.87}, "formation_energy_eV": {"r²SCAN": 4.71, "HSE06": 4.69, "DD-PBE0": 5.03, "HISS": 5.27, "HSE06, relaxed": 4.71}, "of_which_the_images'_correction_in_r²SCAN_eV": 0.09, "to_add_for_a_free_energy_eV": {"against": "1 bar of N₂ and 0.2 bar of O₂"}}, {"charge": "0", "starting_structures": "7, of which 2 shared their charge with a band, or had no bond to hold it", "its_anions": [{"atom": "N", "its_metals_(and_how_many_O_each_has)": "Ga at 1.90 Å (3 O), Ga at 1.98 Å (4 O), In at 2.15 Å (5 O)", "Bader_charge_e": -1.2, "spin": 0.73}], "atoms_with_at_least_0.1_of_the_hole's_spin": [{"atom": "N", "its_metals_(and_how_many_O_each_has)": "Ga at 1.90 Å (3 O), Ga at 1.98 Å (4 O), In at 2.15 Å (5 O)", "Bader_charge_e": -1.2, "spin": 0.73, "is_the_defect's_own_atom": true}], "from_the_chosen_site_Å": 0.17, "film's_change": {"furthest_move": "In by 0.18 Å"}, "atoms_within_3.5_Å_xyz": "N 0.00 0.00 0.00; Ga 0.91 -0.48 1.60; Ga -0.30 -1.07 -1.64; In -1.98 0.81 0.15; O -2.27 -0.73 -1.41; O 1.59 2.28 0.10; In 0.51 2.09 -1.78; O -0.03 0.37 -2.85; O -0.53 -2.75 -0.69; O 0.01 -1.93 2.23; O 2.73 -0.42 1.13; O -1.31 2.70 -0.88; O 2.08 -1.88 -1.54; O 0.99 0.71 3.00; O -2.83 -0.86 1.43; O -1.98 1.99 1.85; Ga 3.13 1.31 0.48", "formation_energy_eV": {"r²SCAN": 4.69, "HSE06": 4.77, "DD-PBE0": 4.77, "HISS": 4.88, "HSE06, relaxed": 4.77}}, {"charge": "−1", "starting_structures": "21", "it_is": "a nitride ion", "its_anions": [{"atom": "N", "its_metals_(and_how_many_O_each_has)": "Ga at 1.89 Å (3 O), Ga at 1.94 Å (4 O), In at 2.13 Å (5 O), In at 2.18 Å (4 O)", "Bader_charge_e": -1.58}], "from_the_chosen_site_Å": 0.11, "film's_change": {"furthest_move": "O by 0.21 Å"}, "atoms_within_3.5_Å_xyz": "N 0.00 0.00 0.00; Ga 0.79 -0.49 1.65; Ga -0.44 -1.23 -1.43; In -2.00 0.65 0.34; In 0.54 1.66 -1.32; O -0.11 0.14 -2.78; O -2.38 -0.90 -1.22; O 1.60 2.32 0.51; O -1.30 2.61 -0.70; O 2.66 -0.49 1.34; O -0.65 -2.94 -0.50; O -0.06 -1.97 2.34; O 2.03 -2.11 -1.31; O 0.92 0.62 3.15; O -2.00 1.84 2.06; Ga 3.09 1.27 0.77; O -2.90 -0.99 1.63", "its_own_atoms'_wavenumbers_cm⁻¹": [723, 552, 514], "highest_filled_Kohn–Sham_level,_where_it's_over_the_valence_edge_and_lies_at_the_defect,_from_the_conduction_edge_eV": {"r²SCAN": -0.78, "HSE06": -1.63, "DD-PBE0": -2.35, "HISS": -2.44, "HSE06, relaxed": -1.69}, "formation_energy_eV": {"r²SCAN": 4.28, "HSE06": 4.06, "DD-PBE0": 3.75, "HISS": 3.84, "HSE06, relaxed": 4.03}, "of_which_the_images'_correction_in_r²SCAN_eV": 0.09, "to_add_for_a_free_energy_eV": {"against": "1 bar of N₂ and 0.2 bar of O₂", "100 °C": -0.04}}], "between_the_charges'_forms_in_r²SCAN_Å": {"+1 and 0": 1.0, "+1 and −1": 0.9, "0 and −1": 0.3}, "levels_from_the_conduction_edge_eV": {"(+1/−1)": {"r²SCAN": -0.22, "HSE06": -0.31, "DD-PBE0": -0.64, "HISS": -0.72, "HSE06, relaxed": -0.34}, "(+1/0)": {"r²SCAN": -0.02, "HSE06": 0.08, "DD-PBE0": -0.25, "HISS": -0.39, "HSE06, relaxed": 0.06}, "(0/−1)": {"r²SCAN": -0.41, "HSE06": -0.71, "DD-PBE0": -1.02, "HISS": -1.05, "HSE06, relaxed": -0.74}}, "those_levels_over_the_valence_edge_eV": {"(+1/−1)": {"r²SCAN": 1.04, "HSE06": 1.95, "DD-PBE0": 2.36, "HISS": 2.5, "HSE06, relaxed": 1.99}, "(+1/0)": {"r²SCAN": 1.24, "HSE06": 2.34, "DD-PBE0": 2.75, "HISS": 2.83, "HSE06, relaxed": 2.4}, "(0/−1)": {"r²SCAN": 0.85, "HSE06": 1.56, "DD-PBE0": 1.98, "HISS": 2.18, "HSE06, relaxed": 1.59}}, "correlation_energy_U,_the_second_electron's_level_less_the_first's_eV": {"r²SCAN": -0.39, "HSE06": -0.79, "DD-PBE0": -0.77, "HISS": -0.66, "HSE06, relaxed": -0.81}, "stablest_of_these_charges_at_the_conduction_edge,_before_any_hop": {"r²SCAN": "−1", "HSE06": "−1", "DD-PBE0": "−1", "HISS": "−1", "HSE06, relaxed": "−1"}, "those_methods_agree_on_it": true, "formation_energy_of_this_site's_bare_vacancy,_before_any_settling_elsewhere,_by_charge_eV": {"+2": {"r²SCAN": 2.27, "HSE06": 2.32, "DD-PBE0": 2.99, "HISS": 3.45, "HSE06, relaxed": 2.37}, "0": {"r²SCAN": 4.15, "HSE06": 3.97, "DD-PBE0": 4.0, "HISS": 4.45, "HSE06, relaxed": 3.96}}, "energy_of_filling_it_from_½N₂,_with_electrons_at_the_conduction_edge_eV": {"from charge 0 to −1": {"r²SCAN": 0.13, "HSE06": 0.09, "DD-PBE0": -0.25, "HISS": -0.61, "HSE06, relaxed": 0.06}, "from charge +2 to −1": {"r²SCAN": 2.01, "HSE06": 1.74, "DD-PBE0": 0.76, "HISS": 0.38, "HSE06, relaxed": 1.65}}, "note_on_the_runs": "A run of rough relaxations has up to four, with the time of all and the steps of the longest.", "run_times": ["rough r²SCAN relaxations of a search, in our DFT code, 34 runs (180 atoms): 119 to 1,808 s each on 4 vCPUs (AMD EPYC, Intel Xeon).", "relaxations with a learned potential, and not DFT, 2 runs (180 atoms): 7 s each on one shared H100.", "r²SCAN relaxation and single point, in our DFT code, 4 runs (180 atoms): 266 to 893 s each on 8 vCPUs (AMD EPYC, Intel Xeon).", "single points in HSE06, DD-PBE0, HISS, with the search for lower states, in our DFT code, 3 runs (180 atoms): 53 to 122 s each on one H100.", "HSE06 relaxation and single point, in our DFT code, 3 runs (180 atoms): 29 to 52 s each on one H100.", "r²SCAN force constants by finite differences, in our DFT code, 3 runs (180 atoms): 203 to 361 s each on 8 vCPUs (AMD EPYC).", "the molecule N₂ in each method, with its modes, in our DFT code (2 atoms): 208 s on 8 vCPUs (AMD EPYC 9755).", "the molecule O₂ in each method, in our DFT code (2 atoms): 43 s on one H200.", "rough r²SCAN relaxations of a search, in our DFT code (180 atoms): 10 s on one H200.", "r²SCAN relaxation and single point, in our DFT code (180 atoms): 19 s on one H200.", "single points in HSE06, DD-PBE0, HISS, with the search for lower states, in our DFT code (180 atoms): 48 s on one H200.", "HSE06 relaxation and single point, in our DFT code (180 atoms): 31 s on one H200.", "single points in r²SCAN, HSE06, DD-PBE0, HISS, with the search for lower states, in our DFT code (180 atoms): 139 s on one H200.", "single points in HSE06, with the search for lower states, in our DFT code (180 atoms): 42 s on one H200."]}